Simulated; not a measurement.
{"formula": "CoNi", "space_group": "Pmma", "property": "magnetic moments under pressure", "method": {"name": "r²SCAN, from cells of slightly less and more volume with the shape and atoms relaxed, at 0 K", "program": "dft", "known_error": "In our tests of r²SCAN on three strongly magnetic metals, the net moment's fall with pressure was within 12% of the measured one in two of them, but three times too small in YFe₂, and in 29 crystals whose d ln m/d ln V was 1 or more, another meta-GGA found no magnetic order in half, and typically differed by a factor of two in the rest."}, "notes": ["The remaining notes are on the crystal's structure and ground state.", "r²SCAN can give a metal moments that are too large, or that the real one lacks, and can choose the wrong order."], "structure": {"cell": {"a": 4.007, "b": 2.437, "c": 4.353}, "sites": [["Co", "2e", 0.25, 0, 0.1585], ["Ni", "2f", 0.25, 0.5, 0.6584]], "relaxed_in": "r²SCAN", "starting_structure": "a calculated one from the Alexandria database"}, "values": {"log_moment_slope_with_log_volume": 0.45, "hydrostatic_bulk_modulus_GPa": 224}, "ground_state": {"method": "r²SCAN", "program": "dft", "energy_above_hull_meV_per_atom": 0, "magnetic_order": "ferromagnetic"}, "notes_on_the_results": {"notes": ["With 2% less and more volume (steps of 0.02 in ln V), and the shape and atoms relaxed, in the same magnetic order, the pressure changes by +4.68 and −4.27 GPa, which is a bulk modulus of 224 GPa. Each 1% of volume changes a by 0.32%, b by 0.33% and c by 0.35%.", "The integral of the spin density's size, which is 1.57 μB per atom, changes by −0.92% when squeezed and by +0.86% when stretched, so d ln m/d ln V is 0.45. The net moment changes by −0.018 and +0.016 μB per formula unit."]}, "run_times": {"this_property": ["r²SCAN relaxation in a fixed cell, 6 runs (4 atoms, 4,752 k-points, spin-polarised): from 17 s (1 step) to 31 s (4 steps) on 16 vCPUs (AMD EPYC), summing to 2.6 min."]}}